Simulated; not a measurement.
{"formula": "BaSr7Fe8O24", "space_group": "Pm-3m", "property": "band gap", "method": {"name": "HSE06, without phonons or spin–orbit coupling", "program": "dft", "known_error": "In our tests HSE06 and r²SCAN disagreed on which magnets are half-metals, as on Co₂MnSi and Co₂FeSi, and we have no test of one spin's gap against measurement."}, "notes": ["HSE06 exaggerates a metal's splitting of the spins, and can make a half-metal of one that really has no such gap, or no moments.", "The calculation keeps the crystal's symmetry, so it could miss a gap that needs orbitals or charges to order, or atoms to pair.", "The remaining notes are on the crystal's structure and ground state.", "r²SCAN+U can choose the wrong magnetic order, or give one to a crystal that really has none."], "caution": "The crystal's structure or ground state is in some doubt; see the notes after the results.", "values": {"band_gap_eV": 0.0, "gap_of_one_spin_eV": 1.86, "sizes_of_the_largest_moments_within_atomic_spheres_μB": {"Fe": 3.54}}, "structure": {"cell": {"a": 7.729}, "sites": [["Ba", "1a", 0, 0, 0], ["Sr", "1b", 0.5, 0.5, 0.5], ["Sr", "3c", 0, 0.5, 0.5], ["Sr", "3d", 0.5, 0, 0], ["Fe", "8g", 0.2512, 0.2512, 0.2512], ["O", "12i", 0, 0.254, 0.254], ["O", "12j", 0.5, 0.251, 0.251]], "relaxed_in": "r²SCAN+U (U = 2.5 eV on Fe)", "starting_structure": "a calculated one from the Materials Project"}, "ground_state": {"method": "r²SCAN+U", "program": "dft", "energy_above_hull_meV_per_atom": 8, "band_gap_eV": 0.0, "magnetic_order": "ferromagnetic"}, "notes_on_the_results": {"notes": ["It is a half-metal in HSE06: the minority spin has a gap of 1.86 eV, with the Fermi level about 0.7 eV above the gap's lower edge.", "In r²SCAN+U it is a half-metal too.", "The remaining notes are on the crystal's structure and ground state.", "The Fe ions lie on a symmetry axis and, by a rough count from the net moment, may have their d level partly filled, and no run started from a Jahn–Teller distortion that alternates from ion to ion. So r²SCAN+U could have missed a gap that needs such a distortion, or an order of the orbitals or charges.", "The crystal comes out as a metal with its U, which suits insulators: a U favours moments, and an order of charges or orbitals that would open a gap can be missed."]}, "run_times": {"this_property": ["HSE06 single point with band energies, 2 runs (40 atoms, 32 k-points, bands at 3 k-points, spin-polarised): 1.7 to 2.3 min each on 32 vCPUs (Intel Xeon).", "PBEsol+U single point, 6 runs (40 atoms, 2×2×2 k-mesh, spin-polarised): 27 to 68 s each on 4 vCPUs (Intel Xeon), summing to 5.5 min.", "PBEsol+U search for the lowest filling of the orbitals (40 atoms, 2×2×2 k-mesh, spin-polarised, light settings): 41 s on 4 vCPUs (Intel Xeon).", "Together these used 2.6 vCPU-hours."]}}